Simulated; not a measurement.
{"formula": "Sr2MgBiP", "space_group": "Cmc2_1", "property": "refractive index and optical absorption", "method": {"name": "r²SCAN with spin–orbit coupling, by independent particles, with the shift that would give HSE06's gap without the coupling, and without excitons, local fields or phonons", "program": "dft", "known_error": "In our tests it missed 15 measured gaps of compounds of Tl, Pb or Bi by 0.4 eV on average, mostly too low, and eight refractive indices were 4% too high."}, "notes": ["Each transition is smeared by 0.1 eV, which limits how well an onset is placed.", "The remaining notes are on the crystal's structure and ground state.", "Without spin–orbit coupling, the gap in r²SCAN+rVV10 of a compound of Pb, Bi or Po can be far wider than the real one, as it is in PbTe and Bi₂Te₃.", "With spin–orbit coupling a gap in r²SCAN+rVV10 is usually too narrow, so it needn't be nearer the real one than the gap without."], "caution": "Some of these results are doubtful; see the notes after them.", "structure": {"cell": {"a": 4.61, "b": 17.952, "c": 7.298}, "sites": [["Sr", "4a", 0, 0.0231, 0], ["Sr", "4a", 0, 0.1891, 0.2818], ["Mg", "4a", 0, 0.4083, 0.1444], ["Bi", "4a", 0, 0.1749, 0.7551], ["P", "4a", 0, 0.4454, 0.7905]], "relaxed_in": "r²SCAN+rVV10", "starting_structure": "a calculated one from the Open Quantum Materials Database"}, "values": {"refractive_index_at_long_wavelengths": 2.94, "electronic_permittivity": 8.66, "refractive_index_at_589_nm": 3.68, "refractive_index_at_589_nm_by_polarisation": {"along a": 3.75, "along b": 3.76, "along c": 3.51}, "birefringence_at_long_wavelengths": 0.095, "birefringence_at_589_nm": 0.254, "abbe_number": null, "onset_of_direct_absorption_at_1_per_μm_eV": 1.61, "onset_above_band_gap_eV": 0.62, "onset_of_direct_absorption_at_10_per_μm_eV": 2.23, "direct_absorption_at_589_nm_per_μm": 6.4, "efficiency_of_an_ideal_solar_cell_0.5_μm_thick_by_direct_absorption_percent": 17.0}, "ground_state": {"method": "r²SCAN+rVV10", "program": "dft", "energy_above_hull_meV_per_atom": 68, "magnetic_order": "none"}, "notes_on_the_results": {"notes": ["Every transition is moved up by 0.21 eV, which without the coupling would make the least direct gap 1.66 eV, as in HSE06. The coupling narrows r²SCAN's least direct gap by 0.31 eV, to 1.15 eV, which the shift makes 1.36 eV. It narrows r²SCAN's band gap by 0.35 eV, and the same change turns the 1.34 eV in HSE06 into 0.99 eV.", "Some polarisation reaches 1 per μm at 1.58 eV, and at 1.74 eV all of them do, a spread of 0.16 eV. By axis, it is first reached at 1.58 eV along a, 1.74 eV along b and 1.65 eV along c.", "Up to 8 eV, the mean ε₂, smoothed, has a peak of 14 at 3.6 eV.", "Light of 589 nm lies above the direct gap, so the index there is the real part of a complex one, which we haven't tested and which can change fast with the wavelength. The mean index rises by 0.4410 from 656 to 486 nm, for an Abbe number of 6.1, which doesn't count, since the crystal absorbs at or near those wavelengths.", "Sunlight (AM1.5G) offers 48.8 mA/cm² above the band gap of 0.99 eV, of which a film 500 nm thick on a mirror, with no reflection at its front, absorbs 26.9. With only the radiative loss of a perfect absorber with that gap, a film's efficiency would be 17.0%. That counts only direct absorption. With so indirect a gap a real film also absorbs with a phonon's help, as silicon does, and could be far more efficient.", "Without the coupling, by the same functional and shift, absorption would reach 1 per μm at 1.85 eV, which is 0.51 eV above its band gap of 1.34 eV; the spread between polarisations would be 0.16 eV; at 589 nm the absorption would be 3.3 per μm and the index 3.57; a film's efficiency would be 18.0%."]}, "run_times": {"this_property": ["r²SCAN single point, 2 runs (10 atoms): 13 s (36 k-points) and 23 s (160 k-points) on 4 vCPUs (AMD EPYC).", "r²SCAN single point with band energies, 3 runs (10 atoms, 36 k-points): from 18 s (bands at 8 k-points) to 50 s (bands at 62 k-points) on 4 vCPUs (Intel Xeon), summing to 98 s.", "HSE06 single point with band energies (10 atoms, 48 k-points, bands at 2 k-points): 96 s on 16 vCPUs (Intel Xeon).", "r²SCAN+SOC single point with band energies (10 atoms, 36 k-points, with a search for the band edges): 3.3 min on 16 vCPUs (AMD EPYC).", "r²SCAN+SOC single point with independent-particle optics (10 atoms, 135 k-points, 1,080-point k-mesh for the optics, 148 empty bands): 33 min on 16 vCPUs (AMD EPYC).", "r²SCAN single point with independent-particle optics (10 atoms, 135 k-points, 1,080-point k-mesh for the optics, 74 empty bands): 3.2 min on 16 vCPUs (AMD EPYC).", "r²SCAN single point with independent-particle optics (10 atoms, 60 k-points, 74 empty bands): 5.8 min on 4 vCPUs (AMD EPYC).", "Together these used 12 vCPU-hours."]}}